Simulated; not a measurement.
{"material": "amorphous Nb₀.₉Dy₀.₁O₁.₇₅N₀.₄₄ on 4H-SiC", "family": "amorphous insulators on GaN and silicon carbide", "design": {"channel": "4H-SiC", "host": "Nb", "guest": "Dy", "share": 0.1, "nitrogen": 0.2}, "what": "one cell of amorphous Nb₀.₉Dy₀.₁O₁.₇₅N₀.₄₄", "formula": "Dy3Nb29N14O56", "method": "Quenched from the melt with the learned potential PET-MAD, which also gave the vibrations, and relaxed with its cell in r²SCAN (our DFT code). The gap with vibrations is from one snapshot, so its difference from the gap at rest is noisy. A gap is at Γ. It passes over one filled level for every 20 anions, and up to as many empty ones that are spread over fewer than ten atoms. The optical permittivity is from r²SCAN in VASP.", "check_against_measurements": {"summary": "Barriers for holes were compared with 18 photoemission values from three groups, mostly of simple oxides on GaN. A change of insulator within one group's values was 0.63 eV off, against 1.03 eV for predicting no change, but among the metal oxides alone it was hardly better than predicting no change. Barriers for electrons failed the same check (1.6 eV off, no better than no change), and oxynitrides, the interface's own dipole and the other properties are unchecked.", "properties": {"barrier for holes": {"bar": "missed, with an error in a change of 0.63 eV, where 0.5 was allowed and predicting no change gives 1.03", "least_change_taken_as_resolved": "0.65 eV"}}, "failed": {"barrier for electrons": "an error in a change of 1.63 eV, against a bar of 0.50 and 1.60 for predicting no change"}}, "known_limit": "Against 12 measured cases on GaN and SiC, ten of this method's conduction edges were within about 0.8 eV, as often high as low. MgO's was about 3 eV too low, and that of an oxide of Al and Ti 1.5 eV too high. So a change in the barrier for electrons between insulators was no better than predicting none. Where our DFT code holds a lanthanide's 4f shell in the core, it uses pslibrary's PAW files with an added f projector. That projector was set by agreement with VASP, so a repeat in VASP isn't wholly independent.", "caveats": ["The learned potential treated Dy as Y. DFT has Dy with its 4f shell in the core, so the edges leave out any 4f levels.", "By our own rule, a cell is partly crystallised if its cations' strongest Bragg peak is over half a perfect crystal's. Glassy ones have 0.15 to 0.4 of it, and some lie between.", "The hybrid's gaps of these glasses can miss those of real films by about 2 eV either way. Silica's is 9.9 eV against a measured 8.9 (Afanas'ev and Stesmans, 2000), and MgO's barriers on GaN are 2.3 eV for holes and 0.1 for electrons, against a measured 1.2 and 2.8 (Supardan and colleagues, 2019)."], "quench_ps": 14.1, "partly_crystallised": false, "gap_ev": {"r2scan": 2.76, "hse06": 3.571, "dielectric_dependent_pbe0": 4.101, "dielectric_dependent_pbe0_with_vibrations": 3.501}, "cations": {"Dy": {"anions_around": 5.333, "median_bond_angstrom": 2.226}, "Nb": {"anions_around": 5.138, "median_bond_angstrom": 1.957}}, "largest_force_left_ev_angstrom": 0.048, "structure_from_learned_potential": {"lattice_angstrom": [[12.06, 0.0, 0.0], [0.0, 12.06, 0.0], [0.0, 0.0, 12.06]], "sites_fractional": [["Dy", 0.3364, 0.6887, 0.4458], ["O", 0.5403, 0.3659, 0.9411], ["Nb", 0.0035, 0.3267, 0.7959], ["O", 0.406, 0.0104, 0.5234], ["Nb", 0.8629, 0.2522, 0.1058], ["O", 0.6205, 0.978, 0.0657], ["N", 0.1889, 0.1985, 0.1886], ["Nb", 0.3157, 0.021, 0.3983], ["O", 0.4862, 0.2984, 0.4648], ["O", 0.0387, 0.5286, 0.4351], ["N", 0.6574, 0.6409, 0.255], ["Nb", 0.5221, 0.6566, 0.1788], ["O", 0.4978, 0.83, 0.1957], ["N", 0.1243, 0.4754, 0.2062], ["O", 0.944, 0.3755, 0.137], ["Nb", 0.5232, 0.9794, 0.1928], ["Nb", 0.0378, 0.5916, 0.2786], ["Nb", 0.2549, 0.6852, 0.9896], ["Dy", 0.7853, 0.0752, 0.3553], ["Nb", 0.2985, 0.169, 0.0526], ["O", 0.3786, 0.327, 0.6625], ["O", 0.7674, 0.816, 0.1678], ["O", 0.727, 0.9085, 0.8833], ["O", 0.3061, 0.8543, 0.3589], ["O", 0.4043, 0.0711, 0.0894], ["O", 0.1535, 0.5645, 0.9708], ["N", 0.032, 0.2792, 0.4466], ["O", 0.7175, 0.4997, 0.8539], ["O", 0.4526, 0.7731, 0.5572], ["Nb", 0.0534, 0.406, 0.5279], ["N", 0.5855, 0.7363, 0.0057], ["O", 0.5028, 0.5841, 0.8007], ["Nb", 0.0538, 0.0569, 0.8849], ["Nb", 0.8908, 0.9347, 0.5934], ["O", 0.3495, 0.7337, 0.8825], ["O", 0.421, 0.6307, 0.2872], ["O", 0.0133, 0.8437, 0.6344], ["Nb", 0.0739, 0.0684, 0.1835], ["Nb", 0.0668, 0.4531, 0.0422], ["O", 0.2935, 0.3694, 0.3579], ["Nb", 0.6783, 0.4467, 0.9866], ["O", 0.2138, 0.748, 0.5707], ["N", 0.8726, 0.598, 0.3066], ["Nb", 0.6928, 0.8876, 0.7273], ["O", 0.4027, 0.5236, 0.511], ["O", 0.7535, 0.3071, 0.0086], ["N", 0.5561, 0.5158, 0.087], ["O", 0.8488, 0.7547, 0.9953], ["Nb", 0.3057, 0.3269, 0.8002], ["Nb", 0.5195, 0.7226, 0.8573], ["O", 0.1689, 0.9687, 0.4997], ["O", 0.1138, 0.9913, 0.7654], ["N", 0.1556, 0.321, 0.7713], ["O", 0.1706, 0.0796, 0.0002], ["O", 0.3065, 0.9134, 0.6994], ["Nb", 0.233, 0.3463, 0.2174], ["O", 0.9666, 0.1335, 0.0791], ["O", 0.2084, 0.9974, 0.2598], ["O", 0.7882, 0.8127, 0.6319], ["Nb", 0.189, 0.8374, 0.2388], ["Nb", 0.1673, 0.8801, 0.6253], ["N", 0.0557, 0.8977, 0.1611], ["N", 0.3581, 0.3266, 0.1174], ["O", 0.2036, 0.4074, 0.5581], ["O", 0.6574, 0.3849, 0.623], ["O", 0.511, 0.8679, 0.7845], ["O", 0.6975, 0.611, 0.5244], ["O", 0.3586, 0.5903, 0.0626], ["Nb", 0.82, 0.6625, 0.1632], ["O", 0.9688, 0.4235, 0.9168], ["Nb", 0.4301, 0.4399, 0.023], ["Dy", 0.65, 0.5536, 0.6922], ["O", 0.2334, 0.1513, 0.4302], ["Nb", 0.644, 0.3151, 0.4891], ["N", 0.9908, 0.6676, 0.1404], ["Nb", 0.7278, 0.5648, 0.383], ["O", 0.1439, 0.7074, 0.3229], ["O", 0.9639, 0.945, 0.948], ["O", 0.6354, 0.0074, 0.287], ["Nb", 0.3591, 0.3826, 0.5077], ["O", 0.3365, 0.4506, 0.8862], ["O", 0.8044, 0.0049, 0.7031], ["Nb", 0.6985, 0.8473, 0.0224], ["O", 0.3359, 0.2096, 0.9018], ["O", 0.9571, 0.3909, 0.6552], ["O", 0.6562, 0.7252, 0.7689], ["N", 0.994, 0.0866, 0.3142], ["O", 0.9834, 0.075, 0.565], ["O", 0.7223, 0.1843, 0.4776], ["N", 0.9707, 0.181, 0.8366], ["Nb", 0.9933, 0.8105, 0.0327], ["O", 0.1161, 0.7725, 0.9515], ["O", 0.5986, 0.9622, 0.6253], ["Nb", 0.4492, 0.9022, 0.6326], ["O", 0.2663, 0.7846, 0.1181], ["O", 0.4228, 0.0596, 0.2987], ["N", 0.6997, 0.4141, 0.3806], ["O", 0.7906, 0.2074, 0.226], ["O", 0.7784, 0.5411, 0.0758], ["O", 0.1571, 0.3387, 0.0256], ["Nb", 0.0711, 0.1289, 0.4506], ["O", 0.8452, 0.9363, 0.4501]]}, "structure_after_r2scan": {"lattice_angstrom": [[12.29, -0.0, 0.294], [-0.0, 11.379, -0.453], [0.294, -0.453, 11.983]], "sites_fractional": [["Dy", 0.3458, 0.6756, 0.4678], ["O", 0.5442, 0.359, 0.9108], ["Nb", 0.9991, 0.3239, 0.8065], ["O", 0.4158, 0.022, 0.5352], ["Nb", 0.8698, 0.2325, 0.055], ["O", 0.632, 0.9837, 0.0797], ["N", 0.211, 0.1896, 0.1911], ["Nb", 0.3221, 0.0413, 0.4235], ["O", 0.4717, 0.2697, 0.4448], ["O", 0.019, 0.5523, 0.4547], ["N", 0.6558, 0.6548, 0.2474], ["Nb", 0.5162, 0.6499, 0.1805], ["O", 0.4787, 0.82, 0.1783], ["N", 0.1062, 0.4707, 0.224], ["O", 0.9304, 0.3683, 0.1159], ["Nb", 0.5167, 0.9758, 0.1927], ["Nb", 0.0134, 0.5916, 0.2993], ["Nb", 0.2674, 0.696, 0.0031], ["Dy", 0.7856, 0.0289, 0.3008], ["Nb", 0.3089, 0.1574, 0.0398], ["O", 0.3613, 0.3031, 0.6506], ["O", 0.788, 0.8426, 0.174], ["O", 0.738, 0.9177, 0.8744], ["O", 0.3023, 0.8564, 0.3775], ["O", 0.4127, 0.0597, 0.0766], ["O", 0.1732, 0.5641, 0.0042], ["N", 0.0543, 0.2968, 0.4575], ["O", 0.728, 0.4897, 0.8303], ["O", 0.452, 0.7727, 0.5766], ["Nb", 0.0582, 0.432, 0.5466], ["N", 0.6115, 0.7429, 0.9967], ["O", 0.5103, 0.5775, 0.8153], ["Nb", 0.046, 0.058, 0.913], ["Nb", 0.8908, 0.9363, 0.5728], ["O", 0.3637, 0.7497, 0.8964], ["O", 0.425, 0.6199, 0.2979], ["O", 0.0156, 0.8524, 0.6046], ["Nb", 0.0788, 0.0781, 0.1993], ["Nb", 0.0657, 0.4572, 0.058], ["O", 0.2921, 0.389, 0.3509], ["Nb", 0.6813, 0.4407, 0.9641], ["O", 0.2167, 0.7476, 0.5878], ["N", 0.8544, 0.5874, 0.3033], ["Nb", 0.6949, 0.8992, 0.7169], ["O", 0.4116, 0.5061, 0.5189], ["O", 0.7489, 0.2982, 0.9844], ["N", 0.5592, 0.507, 0.0771], ["O", 0.8558, 0.7451, 0.0008], ["Nb", 0.2963, 0.3097, 0.793], ["Nb", 0.5288, 0.7322, 0.862], ["O", 0.183, 0.9981, 0.5332], ["O", 0.0941, 0.9798, 0.78], ["N", 0.1437, 0.2846, 0.7818], ["O", 0.1887, 0.0661, 0.9842], ["O", 0.305, 0.936, 0.7116], ["Nb", 0.2354, 0.3519, 0.2103], ["O", 0.0061, 0.1368, 0.0803], ["O", 0.1773, 0.0155, 0.326], ["O", 0.7886, 0.8126, 0.6133], ["Nb", 0.1855, 0.8453, 0.2735], ["Nb", 0.1648, 0.8923, 0.6417], ["N", 0.0657, 0.9037, 0.1737], ["N", 0.3583, 0.3315, 0.1006], ["O", 0.205, 0.4412, 0.5707], ["O", 0.6486, 0.3602, 0.5939], ["O", 0.5157, 0.8886, 0.7954], ["O", 0.6792, 0.607, 0.5178], ["O", 0.3785, 0.601, 0.063], ["Nb", 0.8121, 0.6667, 0.1608], ["O", 0.9905, 0.4497, 0.914], ["Nb", 0.4358, 0.4368, 0.0012], ["Dy", 0.6419, 0.5356, 0.6822], ["O", 0.2505, 0.1871, 0.4603], ["Nb", 0.6293, 0.2923, 0.4533], ["N", 0.9851, 0.6615, 0.1461], ["Nb", 0.7059, 0.5612, 0.3702], ["O", 0.1089, 0.7277, 0.3389], ["O", 0.9585, 0.9409, 0.9692], ["O", 0.611, 0.9828, 0.3013], ["Nb", 0.3491, 0.3625, 0.4985], ["O", 0.3307, 0.4475, 0.8749], ["O", 0.8033, 0.0191, 0.6905], ["Nb", 0.7219, 0.8568, 0.0125], ["O", 0.348, 0.1993, 0.8863], ["O", 0.9631, 0.3956, 0.6727], ["O", 0.6491, 0.7278, 0.7495], ["N", 0.9855, 0.1124, 0.3211], ["O", 0.9808, 0.0891, 0.5623], ["O", 0.7192, 0.1663, 0.4198], ["N", 0.9459, 0.1879, 0.8887], ["Nb", 0.0013, 0.8017, 0.0514], ["O", 0.1269, 0.7732, 0.9638], ["O", 0.5996, 0.9728, 0.6263], ["Nb", 0.4491, 0.9158, 0.6529], ["O", 0.2635, 0.7905, 0.1414], ["O", 0.406, 0.0607, 0.295], ["N", 0.6687, 0.4036, 0.3482], ["O", 0.8015, 0.145, 0.1556], ["O", 0.7735, 0.5416, 0.0627], ["O", 0.1533, 0.3325, 0.0352], ["Nb", 0.0771, 0.1336, 0.4526], ["O", 0.8604, 0.9283, 0.426]]}, "run_times": ["r²SCAN and HSE06 on the channel's crystal in our DFT code (8 atoms): 8 s on 16 vCPUs (Intel Xeon).", "melt, quench and vibrations of the glass with PET-MAD, 6 runs (102 atoms): 1,479 to 1,631 s each on 4 vCPUs (AMD EPYC).", "r²SCAN relaxation of the glass in our DFT code, 6 runs (102 atoms): 227 to 1,073 s each on 16 vCPUs (AMD EPYC, Intel Xeon).", "levels of the glass in our DFT code, once with HSE06 and twice with dielectric-dependent PBE0, 6 runs (102 atoms): 293 to 530 s each on 16 vCPUs (AMD EPYC, Intel Xeon).", "melt and quench of the insulator on the channel with PET-MAD, 10 runs (274 atoms): 668 to 3,452 s each on 16 vCPUs (AMD EPYC, Intel Xeon).", "r²SCAN relaxation of the stack in our DFT code, 10 runs (370 atoms): 207 to 444 s each on 16 vCPUs (AMD EPYC, Intel Xeon)."]}